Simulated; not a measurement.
{"formula": "La2MnAgN", "space_group": "P4/mmm", "property": "optical response and colour of a metal", "method": {"name": "r²SCAN", "program": "dft", "known_error": "In our tests on 21 metals, its reflectance near 633 nm missed the measured one by 4 percentage points in the median, but by 19 to 28 in copper, TiN and AuAl₂, and in an earlier test by 38 in VN."}, "notes": ["The spectrum is that of independent particles, without local fields or spin–orbit coupling. The free electrons' damping isn't calculated, but taken as 0.1 eV. The transitions between bands are smeared by 0.1 eV, and their lifetimes, which would smooth peaks and dips, are left out.", "A reflectance is a flat surface's at normal incidence, and the colour is that of its mirror reflection in daylight. They and ε are means over polarisations. The film is free-standing and has that mean ε, and the sunlight is AM1.5G. The sphere is far smaller than the wavelength, and a value for a range is a mean over photon energy. The dip is the lowest clear local minimum from 390 to 750 nm, and its place is only rough.", "r²SCAN puts the filled d bands of Ag too high, so any transitions from them begin too low, in a true metal by some tenths of an eV. These are the figures of the magnetic order that is given, and can change much with that order. The plasma energy and colour can be far off if the moments are false. r²SCAN misplaces the f levels of La, so the transitions from or to them are unreliable.", "The lowest plasmon is taken as the first energy at which ε₁ rises through zero with an ε₂ under 2, or under 5 if that zero is sharp. The strongest peak of energy loss can lie far higher. Over 8 eV ε₁ often grazes zero, so the plasmon can be many eV wide, and another zero could have counted. Its energy hasn't been tested against measurement.", "The remaining notes are on the crystal's structure and ground state.", "r²SCAN can give a metal moments that are too large, or that the real one lacks, and can choose the wrong order."], "structure": {"cell": {"a": 5.317, "c": 3.818}, "sites": [["La", "2e", 0, 0.5, 0.5], ["Mn", "1a", 0, 0, 0], ["Ag", "1c", 0.5, 0.5, 0], ["N", "1b", 0, 0, 0.5]], "relaxed_in": "r²SCAN", "starting_structure": "a calculated one from the Alexandria database"}, "values": {"unscreened_plasma_energy_of_free_electrons_eV": 3.09, "least_unscreened_plasma_energy_over_polarisations_eV": 2.89, "polarisation_of_plasmon_and_onset": "none, as they are those of the mean ε", "lowest_plasmon_eV": 11.33, "interband_onset_eV": null, "reflectance_percent": {"450 nm": 40, "550 nm": 46, "633 nm": 48, "650 nm": 46}, "permittivity_at_633_nm": {"ε1": 0.74, "ε2": 14}, "dip_in_reflectance": {"wavelength_nm": 690, "reflectance_percent": 44}, "interband_ε2": {"0.5 eV": 30, "0.75 eV": 39, "1 eV": 30, "1.25 eV": 16, "1.5 eV": 13, "2 eV": 14, "3 eV": 7.5, "5 eV": 6.6}, "colour_CIELAB": {"L*": 74, "a*": 0, "b*": 6, "C*": 6}, "sunlight_absorbed_by_an_opaque_piece_percent": 48, "daylight_through_a_10_nm_film_percent": 36, "width_of_hyperbolic_range_eV": 0.0, "absorption_of_a_small_sphere_in_water_um2_per_um3": {"400 to 700 nm": 24, "700 to 1350 nm": 8.8}, "mean_interband_ε2_from_800_to_2500_nm": 25}, "ground_state": {"method": "r²SCAN", "program": "dft", "energy_above_hull_meV_per_atom": 3, "magnetic_order": "antiferromagnetic"}, "notes_on_the_results": {"notes": ["The free electrons' plasma energy is 3.09 eV (3.2 across c and 2.9 along c). The mean ε₁ first rises through zero at 1.70 eV, but with an ε₂ of 12 that is too damped to count as a plasmon. The lowest zero that is sharp, or has little loss, is the plasmon at 11.33 eV.", "The mean ε₂ of the transitions between bands is already over 1 at 0.3 eV, the lowest energy that is looked at, so no onset is given. A clear window, in which it stays under 1 just above the plasmon, is looked for only where the plasmon lies under 5 eV.", "At 633 nm, by axis, ε is −1.1 + 14i across c and 4.3 + 14i along c. Depending on the polarisation, it reflects 49% across c and 44% along c, a contrast of 6 points by the unrounded values.", "The absorption of a small sphere of it in water has no strong, clear peak between 0.5 and 5 eV, but rises to 62 μm² per μm³ by 5 eV. The sphere's plasmon needs ε₁ near −3.5 and a small ε₂.", "From 5.48 eV to 7.14 eV, ε₁ is negative for one polarisation and positive for another, and that is the widest of several such stretches. But to count as hyperbolic it has to be larger in size than ε₂ in both, and no such range is 0.05 eV wide. Within that stretch it comes nearest at 6.20 eV, where ε is 1.4 + 4.5i across c and −1.7 + 4.8i along c."]}, "run_times": {"this_property": ["r²SCAN single point with independent-particle optics (10 atoms, 512 k-points, 183 bands, k·p interpolation between the k-points, spin-polarised): 72 s on 16 vCPUs (AMD EPYC)."]}}